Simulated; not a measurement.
{"formula": "MgCrF4", "space_group": "C2/c", "property": "orbital make-up of the electronic states", "method": {"name": "r²SCAN+U (U = 1 eV on Cr), with Löwdin's projections of the states", "program": "our DFT code", "known_error": "In our tests on eleven compounds of Cr to Ni, VASP's U, which acts on other orbitals than our DFT code's, gave the d states 1 to 9 points more of the valence edge, in one made the lowest empty state another band's, and moved the d states' centre up by up to 0.4 eV and the anion's p down by up to 0.6 in the five where those were compared, while another choice of orbitals often changes a share by 10 to 60% of itself."}, "notes": ["Our DFT code projects the states on free atoms' orbitals, made orthogonal by Löwdin's method, and our own script averages over energy, so counts and shares are approximate.", "A shell's centre is the mean energy of the middle 80% of its filled states, over all its element's atoms, and its marks are the means around their 10% and 90% points. Its count includes its share of the bonds, so a formally empty shell has one too.", "What a shell has below the lowest energy that is counted, as in the 2s bands of N, O and F, is left out, so its count can be short.", "Energies are from the valence-band top, and states are counted down to −12 eV. A shell may have gaps between its marks, so its centre is a mean and needn't be a level. Weight in a distant band can pull a mark far out, and the centre too.", "The U lowers the filled states of the shell that it acts on and raises the empty ones, so these figures depend on its size.", "The shares of the highest filled and the lowest empty state are means over any states that are degenerate with them. Those within 0.3 eV can differ, since a flatter band nearby can outweigh that state.", "The rest of the states lies in shells that aren't named, such as most elements' outer s, or in no orbital, as between the atoms. Most metals' empty p shells aren't projected on, so their neighbours' counts and shares take in part of that weight.", "The remaining notes are on the crystal's structure and ground state.", "In our tests on five chlorides and bromides, the gap in r²SCAN with a U was up to 1.5 eV too narrow. We have tested no fluoride, whose gap may be several eV too narrow.", "r²SCAN+U can choose the wrong magnetic order, or give one to a crystal that really has none."], "caution": "The crystal's structure or ground state is in some doubt; see the notes after the results.", "values": {"filled_shells": {"Cr 3d": {"electrons_per_atom": 4.3, "centre_eV": -1.24, "lower_mark_eV": -6.0, "upper_mark_eV": -0.1}, "F 2p": {"electrons_per_atom": 5.8, "centre_eV": -5.66, "lower_mark_eV": -7.2, "upper_mark_eV": -4.5}}, "shares_within_0.3_eV_of_the_valence_band_top_percent": {"Cr 3d": 83, "F 2p": 10, "the rest": 7}, "shares_within_0.3_eV_of_the_conduction_band_bottom_percent": {"Cr 3d": 80, "F 2p": 13, "the rest": 6}, "shares_of_the_highest_filled_state_percent": {"Cr 3d": 83, "F 2p": 10, "the rest": 7}, "shares_of_the_lowest_empty_state_percent": {"Cr 3d": 81, "F 2p": 11, "the rest": 8}, "other_spins_edge_below_the_valence_band_top_eV": 4.21, "other_spins_edge_above_the_conduction_band_bottom_eV": 0.45, "top_and_bottom_have_opposite_spins": false}, "structure": {"cell": {"a": 11.004, "b": 5.626, "c": 4.952, "beta": 112.22}, "sites": [["Mg", "4e", 0, 0.1778, 0.25], ["Cr", "4c", 0.25, 0.25, 0], ["F", "8f", 0.1031, 0.1044, 0.6683], ["F", "8f", 0.1324, 0.3711, 0.1885]], "relaxed_in": "r²SCAN+U (U = 1 eV on Cr)", "starting_structure": "a calculated one from the Alexandria database"}, "ground_state": {"method": "r²SCAN+U", "program": "our DFT code", "energy_above_hull_meV_per_atom": 40, "magnetic_order": "ferromagnetic", "kind_of_order_is_decided_in_this_method": false}, "notes_on_the_results": {"notes": ["The remaining notes are on the crystal's structure and ground state.", "Learned potentials relaxed some other structures of this formula and put them higher, and DFT didn't calculate them, so one may still be lower.", "The lowest calculated mixture of competing phases rests on the fitted energy of Cr, with which that metal's compounds are usually off by 0.1 eV for each of its atoms, and seldom by over 0.3. Alloys and other metal-rich compounds of Cr are left out in r²SCAN+U, and one of them might lower the mixture.", "The magnetic order is undecided, since the lowest states are too close to rank with confidence.", "The gap depends on the order: in r²SCAN+U and on the same k-points, another state, with opposed spins and no net moment, has a gap that is 0.11 eV wider.", "The electrons with a U may settle in several states, and this is the lowest that a search found in this cell."]}, "run_times": {"this_property": ["Our DFT code, r²SCAN+U single point with density of states (12 atoms, 150 k-points, 1,452-point k-mesh for the density of states, spin-polarised): 35 s on 16 vCPUs (AMD EPYC)."]}}